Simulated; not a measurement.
{"formula": "Mg2Sn", "space_group": "Fm-3m", "property": "relaxed structure and ground state", "method": {"name": "SCAN", "program": "VASP 6.6.1", "in_general": "The crystal is relaxed with density functional theory in VASP, a plane-wave PAW code, using SCAN, a meta-GGA functional, with spin. DFT starts from a learned potential's guess (PET-MAD or PET-OMat) where that lies near the starting structure, and from the starting structure too where the guess goes far. A few collinear magnetic orders are tried wherever a moment survives, and the relaxation keeps the starting symmetry unless such an order lowers it. All this is at 0 K, for perfectly ordered crystals, without zero-point energy, spin–orbit coupling, a Hubbard U or long-range dispersion forces. VASP gives the energies, forces and stresses, and our own optimiser moves the atoms and the cell, with the stress corrected for the finite cutoff."}, "values": {"volume_Å3_per_atom": 25.56, "density_g_per_cm3": 3.62, "formation_energy_eV_per_atom": -0.239, "band_gap_eV": 0.0, "magnetic_order": "none"}, "structure": {"cell": {"a": 6.744}, "sites": [["Mg", "8c", 0.25, 0.25, 0.25], ["Sn", "4a", 0, 0, 0]], "relaxed_in": "SCAN", "starting_structure": "a measured one from the Crystallography Open Database", "before_relaxation": {"space_group": "Fm-3m", "cell": {"a": 6.759}, "sites": [["Mg", "8c", 0.25, 0.25, 0.25], ["Sn", "4a", 0, 0, 0]]}}, "measured": ["Measured at an unlisted temperature: a = 6.759 Å (Brauer and Tiesler, Zeitschrift für anorganische und allgemeine Chemie 262, 319, 1950; COD 1537878). The relaxed volume is 0.7% smaller."], "notes_on_the_results": {"notes": ["Relaxed Mg₂Sn: space group Fm-3m, 3 atoms in the primitive cell, 25.56 Å³ per atom, 3.62 g/cm³", "Neighbours: Mg has 4 Sn at 2.92 Å and 6 Mg at 3.37 Å. Sn has 8 Mg at 2.92 Å [cube].", "Formation energy: −0.239 eV per atom, from hcp Mg (space group P6_3/mmc) and grey Sn (space group Fd-3m).", "Magnetism: no moments survive from a start with parallel spins.", "Band gap (SCAN): none, or under 0.05 eV, as the valence and conduction bands touch or nearly do. They are at most 0.03 eV apart, and the search goes no further. The density of states at the Fermi level, averaged over about 0.1 eV, is 0.02 per eV per atom."]}, "run_times": {"this_calculation": ["VASP, SCAN single point (3 atoms, 4×4×4 k-mesh, spin-polarised, light settings): 36 s on 4 vCPUs (Intel Xeon).", "The learned potential PET-OMat, finite-difference Hessian to precondition DFT's relaxation, 2 runs (3 atoms): 9 to 11 s each on 4 vCPUs.", "VASP, SCAN relaxation, 2 runs (3 atoms, 3 steps): 2.0 min (7×7×7 k-mesh) and 3.0 min (11×11×11 k-mesh) on 4 vCPUs.", "VASP, SCAN single point with band energies (3 atoms, 8×8×8 k-mesh, bands at 261 k-points): 4.8 min on 4 vCPUs (Intel Xeon).", "Together these used 43 vCPU-minutes."]}}